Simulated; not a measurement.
{"title": "In in place of Ga, by its depth in GaAs(110), strained by +3.0% in its plane", "sort": "surface segregation", "process": "epitaxy on GaAs from the vapour, or its doping, pretreatment or contamination", "equation": "In (deep) + Ga (shallow) → In (shallow) + Ga (deep)", "surface": "GaAs(110), strained by +3.0% in its plane: unreconstructed, and the face of cleavage rather than the usual one of growth. It is clean.", "series": [{"series": "surface segregation, as the strain changes (dopant: In; its sublattice: cation sites; crystal: GaAs; face: (110); cover: none)", "what_changes": "the strain", "here": "strained by +3.0% in its plane"}, {"series": "surface segregation, as the face changes (dopant: In; its sublattice: cation sites; crystal: GaAs; cover: none; strain: strained by +3.0% in its plane)", "what_changes": "the face", "here": "(110)"}, {"series": "surface segregation, as the dopant changes (its sublattice: cation sites; crystal: GaAs; face: (110); cover: none; strain: strained by +3.0% in its plane)", "what_changes": "the dopant", "here": "In"}], "method": {"slab": "The slab has 9 atomic layers, and was built, before its strain, at the bulk's r²SCAN+rVV10 lattice constants. Its lowest layer is held, as is the underside's ending of H. The top's reconstruction and cover were chosen, and weren't tested against others. The dopant was relaxed from the lattice's sites. No other form, such as an interstitial, was searched for. For this record DFT relaxed all but the 24 held atoms of the slab's 120 (Ga₅₃InAs₅₄H₁₂), in a periodic cell of 12.34 by 11.63 Å at 90° (1.44 nm²) that is 30 Å high.", "dft": "Plane-wave PAW DFT in our DFT code, with a cutoff of 510 eV (around which the plane waves fade out), a 2×2 mesh of k-points shifted from Γ by 0.5 and 0.5 of a step, Gaussian smearing of 0.02 eV and a dipole correction. Structures were converged on r²SCAN+rVV10's own forces, to 0.03 eV/Å unless a doubt says otherwise, by our optimiser, in which a learned potential only chooses the next point. Each energy is then a single point with a search for lower electronic states, magnetic ones included. The values in HSE06-D3(BJ), rev-vdW-DF2, RPBE and ωB97M-V are such single points on r²SCAN+rVV10's structures, and not those methods' own minima or saddles. RPBE has no dispersion term, so can put a state that dispersion binds, as it does a large adsorbed molecule, far too high.", "search": "Each slab was relaxed by DFT from the built lattice, with no search for rebuilt forms, so a lower form may exist."}, "known_errors": ["This sort of step missed our check against measurements. Against 6 measured segregation enthalpies on Si(001) and Ge(001), r²SCAN+rVV10 was off by 0.29 eV on average (53% of their mean size), and too low in 4. On the same structures the error was 0.30 eV (53%) in HSE06-D3(BJ), 0.26 eV (47%) in rev-vdW-DF2, 0.28 eV (51%) in RPBE. Of 9 differences over 0.3 eV between those cases, r²SCAN+rVV10 had the right sign in 8, and was off by 0.39 eV (72%) on average. The references are all one laboratory's, from growth that may not have reached equilibrium, and no compound was checked.", "On our structures, mostly of non-metals, VASP's single points repeated 133 of r²SCAN+rVV10's barriers to 0.008 eV on average (1% of their mean size), and 159 reaction energies to 0.012 eV (1%). A finer k-mesh moved such values by under 0.01 eV on average (under 1%), and by 0.17 eV at most.", "Segregation energies can depend more on the k-mesh than that average, where the dopant gives a carrier. A dopant can also give its carrier to the surface's own states, and its energy then needn't have levelled off by the deep reference's layer.", "Energies are electronic ones, extrapolated to no smearing, with no zero-point, thermal or entropy terms and no spin–orbit coupling. They hold for this slab and coverage, and the slab's size wasn't varied for this case."], "values": [{"quantity": "segregation energy to the top atomic layer", "definition": "The neutral slab's energy with the In atom there, less that with it in the sixth atomic layer, so it's negative where the shallower site is favoured. There is one In atom to 144 Å² of the face, so neither state is the dilute bulk's.", "eV": {"r²SCAN+rVV10": -0.14, "HSE06-D3(BJ)": -0.12, "rev-vdW-DF2": -0.16, "RPBE": -0.18, "ωB97M-V": -0.08}, "agreement": "The slab's 4 methods with dispersion agree on the sign, and span 0.08 eV, or 57% of r²SCAN+rVV10's value. RPBE, without dispersion, has the same sign as r²SCAN+rVV10."}, {"quantity": "segregation energy to the second atomic layer", "definition": "As for the value before, at this site.", "eV": {"r²SCAN+rVV10": -0.05, "HSE06-D3(BJ)": -0.03, "rev-vdW-DF2": -0.08, "RPBE": -0.1, "ωB97M-V": -0.04}, "agreement": "The slab's 4 methods with dispersion agree on the sign, and span 0.05 eV. RPBE, without dispersion, has the same sign as r²SCAN+rVV10."}, {"quantity": "segregation energy to the third atomic layer", "definition": "As for the value before, at this site.", "eV": {"r²SCAN+rVV10": -0.03, "HSE06-D3(BJ)": -0.02, "rev-vdW-DF2": -0.02, "RPBE": -0.02, "ωB97M-V": -0.03}, "agreement": "The slab's 4 methods with dispersion agree on the sign, and span 0.01 eV."}, {"quantity": "segregation energy to the fourth atomic layer", "definition": "As for the value before, at this site.", "eV": {"r²SCAN+rVV10": 0.01, "HSE06-D3(BJ)": 0.01, "rev-vdW-DF2": 0.0, "RPBE": 0.0, "ωB97M-V": 0.01}, "agreement": "The slab's 4 methods with dispersion span 0.01 eV."}], "states": {"about": "All of these are r²SCAN+rVV10's, unless a key names another method. An atom's number is its place in the cell, and a bonded neighbour is any atom within about 1.3 times the sum of the covalent radii, which at a saddle can be a mere contact. A slab's gap and edges are those of the whole thin slab at its k-points, surface states and underside included, so they aren't the material's own. Those points omit Γ, so they can overstate even the slab's gap, and serve only to compare states. The dipole is the whole cell's, and is positive where its positive end is on top.", "each": [{"state": "In in the top atomic layer", "formula": "Ga₅₃InAs₅₄H₁₂", "forms_relaxed_by_dft": 1, "bonded_neighbours_Å": {"In5": "As17 2.60, As2 2.61, As3 2.62"}, "bader_charges_e": {"In5": 0.75}, "gap_eV": {"r²SCAN+rVV10": 1.64, "HSE06-D3(BJ)": 2.01}, "band_edges_from_the_vacuum_eV": {"r²SCAN+rVV10": {"highest_filled": -5.41, "lowest_empty": -3.77}, "HSE06-D3(BJ)": {"highest_filled": -5.57, "lowest_empty": -3.56}}, "dipole_e_Å": -0.13, "positions_Å": "As2 3.96 1.13 23.27; As3 8.38 1.13 23.27; In5 6.17 2.39 22.67; As17 6.17 4.38 20.99"}, {"state": "In in the second atomic layer", "formula": "Ga₅₃InAs₅₄H₁₂", "forms_relaxed_by_dft": 1, "bonded_neighbours_Å": {"In14": "As23 2.64, As22 2.64, As2 2.65, As26 2.65"}, "bader_charges_e": {"In14": 0.8}, "gap_eV": {"r²SCAN+rVV10": 1.6, "HSE06-D3(BJ)": 1.97}, "band_edges_from_the_vacuum_eV": {"r²SCAN+rVV10": {"highest_filled": -5.44, "lowest_empty": -3.84}, "HSE06-D3(BJ)": {"highest_filled": -5.6, "lowest_empty": -3.63}}, "dipole_e_Å": -0.16, "positions_Å": "As2 4.11 1.42 23.41; In14 4.11 -0.06 21.21; As22 1.95 -1.57 21.07; As23 6.27 -1.57 21.07; As26 4.11 1.44 19.03"}, {"state": "In in the third atomic layer", "formula": "Ga₅₃InAs₅₄H₁₂", "forms_relaxed_by_dft": 1, "bonded_neighbours_Å": {"In29": "As41 2.61, As26 2.64, As27 2.64, As17 2.65"}, "bader_charges_e": {"In29": 0.8}, "gap_eV": {"r²SCAN+rVV10": 1.63, "HSE06-D3(BJ)": 2.0}, "band_edges_from_the_vacuum_eV": {"r²SCAN+rVV10": {"highest_filled": -5.44, "lowest_empty": -3.81}, "HSE06-D3(BJ)": {"highest_filled": -5.6, "lowest_empty": -3.61}}, "dipole_e_Å": -0.16, "positions_Å": "As17 6.17 4.41 21.20; As26 4.01 1.30 19.10; As27 8.33 1.30 19.10; In29 6.17 2.81 19.10; As41 6.17 4.38 17.02"}, {"state": "In in the fourth atomic layer", "formula": "Ga₅₃InAs₅₄H₁₂", "forms_relaxed_by_dft": 1, "bonded_neighbours_Å": {"In38": "As26 2.61, As50 2.61, As47 2.63, As46 2.63"}, "bader_charges_e": {"In38": 0.82}, "gap_eV": {"r²SCAN+rVV10": 1.62, "HSE06-D3(BJ)": 1.99}, "band_edges_from_the_vacuum_eV": {"r²SCAN+rVV10": {"highest_filled": -5.44, "lowest_empty": -3.82}, "HSE06-D3(BJ)": {"highest_filled": -5.6, "lowest_empty": -3.62}}, "dipole_e_Å": -0.16, "positions_Å": "As26 4.11 1.46 19.20; In38 4.11 -0.11 17.12; As46 1.95 -1.60 17.11; As47 6.28 -1.60 17.11; As50 4.11 1.47 15.03"}, {"state": "In in the sixth atomic layer", "formula": "Ga₅₃InAs₅₄H₁₂", "forms_relaxed_by_dft": 1, "bonded_neighbours_Å": {"In62": "As50 2.61, As74 2.61, As71 2.63, As70 2.63"}, "bader_charges_e": {"In62": 0.82}, "gap_eV": {"r²SCAN+rVV10": 1.62, "HSE06-D3(BJ)": 1.99}, "band_edges_from_the_vacuum_eV": {"r²SCAN+rVV10": {"highest_filled": -5.45, "lowest_empty": -3.82}, "HSE06-D3(BJ)": {"highest_filled": -5.61, "lowest_empty": -3.62}}, "dipole_e_Å": -0.16, "positions_Å": "As50 4.11 1.47 15.25; In62 4.11 -0.11 13.17; As70 1.95 -1.61 13.18; As71 6.28 -1.61 13.18; As74 4.11 1.47 11.08"}]}, "run_times": ["r²SCAN+rVV10 relaxation in our DFT code, with the learned potential PET-MAD choosing the steps, 5 runs (120 atoms): 173 to 330 s each on 16 vCPUs (AMD EPYC, Intel Xeon).", "r²SCAN+rVV10 single point in our DFT code, with a search for lower electronic states, 5 runs (120 atoms): 440 to 534 s each on 16 vCPUs (AMD EPYC 9755, Intel Xeon, Intel Xeon 6975P-C).", "rev-vdW-DF2 single point in our DFT code, with a search for lower electronic states, 5 runs (120 atoms): 181 to 507 s each on 16 vCPUs (AMD EPYC, Intel Xeon).", "RPBE single point in our DFT code, with a search for lower electronic states, 5 runs (120 atoms): 163 to 570 s each on 16 vCPUs (AMD EPYC, Intel Xeon).", "HSE06-D3(BJ) single point in our DFT code, with a search for lower electronic states, 5 runs (120 atoms): 896 to 1,956 s each on 32 vCPUs (AMD EPYC).", "ωB97M-V single point in our DFT code, with a search for lower electronic states, 5 runs (120 atoms): 3,029 to 7,901 s each on 32 vCPUs (AMD EPYC, Intel Xeon)."]}